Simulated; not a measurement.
{"material": "amorphous SiO₂/largely crystalline HfO₂ with an oxide layer of 50% Mo and 50% Ti", "family": "dipole layers between amorphous silica and largely crystalline hafnia", "design": {"dopant": "Mo", "codopant": "Ti", "share": 50}, "added_cations_1e14_per_cm2": {"Mo": 3.63, "Ti": 3.63}, "method": "Learned potentials made this structure. NEP89 quenched the two films, and PET-MAD relaxed them, and then, with every mass set to 25 u, melted the middle of the stack at 5000 K, held it at 3200 K for 4.5 ps, cooled it to 1400 K in 9 ps and then to 100 K, and relaxed it. r²SCAN at 500 eV (PAW, Γ point, dipole correction) then relaxed it for up to 12 steps, towards 0.12 eV/Å. Atoms tagged 0 stayed where the potentials put them, and those tagged 2 moved as one body. The undoped stacks' and crystalline oxides' values were calculated beforehand in the DFT code, with the same PAW files. A threshold shift is the vacuum step of a blank, which is the same stack with a layer of HfO₂, less this stack's.", "check_against_measurements": "This method missed its check: for six elements, differences between mean shifts were 0.32 V off, where 0.25 was allowed and predicting no change gives 0.44. That supports a large change's direction, and not its size. The other quantities are unchecked. No measured shift was compared for Mo. Measured with Ti alone, in other stacks: about +0.25 V for 1 nm of its oxide (Maeng et al., Applied Physics Letters 96, 082905, 2010).", "limits": "There is no silicon channel, gate metal or fixed charge, and the layer was put at the interface by hand. The potentials have no explicit long-range electrostatics. PET-MAD's energies favour large dipoles more than r²SCAN's do, so it probably exaggerates differences between layers. The slab's free faces can set its gap. The melt's height is fixed by an assumed volume for each oxide, which the added thickness mostly repeats.", "note": "This is one small glass. Its step scatters from glass to glass by 0.6 to 1.2 V, depending on the layer, so only the mean of many is a prediction. A state's shares are as the DFT code divides it among the atoms, and another division would give other shares.", "zero_of_the_shifts": "The blank only adds HfO₂ to HfO₂, which should shift nothing, yet its vacuum step lies 0.26 ± 0.05 V from that of the stack with no layer, for an unknown cause. So the zero of these shifts is unsure by about that much, and those from the blank were mostly more negative than the measured ones.", "threshold_shift_of_all_cells_V": {"mean": -0.268, "standard_error": 0.067, "cells": 127, "mean_from_the_stack_with_no_layer": -0.002}, "r2SCAN": {"vacuum_step_hafnia_less_silica_eV": -2.091, "slab_gap_eV": 2.546, "highest_filled_state_shares": {"O": 0.97, "Si": 0.03, "Hf": 0.0, "Ti": 0.0, "Mo": 0.0}, "lowest_empty_state_shares": {"O": 0.38, "Si": 0.0, "Hf": 0.01, "Ti": 0.09, "Mo": 0.53}, "threshold_shift_V": 1.357, "largest_force_left_eV_per_angstrom": 0.099, "dopants": {"Mo": {"effective_coordination_number": 3.93, "oxygen_bond_angstrom": 1.781, "share_of_its_oxygens_on_Si": 0.06, "share_of_its_oxygens_on_Hf": 0.38}, "Ti": {"effective_coordination_number": 4.47, "oxygen_bond_angstrom": 1.868, "share_of_its_oxygens_on_Si": 0.26, "share_of_its_oxygens_on_Hf": 0.53}}, "Si_O_Si_bridges": 45, "oxygens_on_one_Si": 6, "O_O_bonds": 0}, "structure_from_the_learned_potentials": {"cell_angstrom": [10.5, 10.5, 30.0], "elements": "O O Si O O O O O O O Si O O O Si Si O O Si Si O O Si Si O O Si O Si Si O Si Si Si Si Si O Si Si O Si O Si O O O O O Si O O O O O O Si O O O O O O O Si O O Si O O O O O O Hf Hf Hf O O O Hf O O O O O Hf O O O Hf Hf Hf O O O Hf O O O O O Hf O O O O O O O Hf O O O O Hf O Hf O O Hf Hf O O O Hf O O O O O Hf O Hf Hf Hf Hf O Hf O O O Hf O Hf O O Ti Mo O O O Mo Ti O Mo O O O O O O O O Ti O O O Ti O O Mo O", "tags": "1010001011010010111101101000001110001111111110101111000010000010000101112211222121112211111212222121121221212212111112122111222222211112111222211111111111111111111111111111", "positions_angstrom": [[8.843, 8.726, 10.232], [10.096, 2.97, 6.26], [1.016, 10.089, 11.591], [10.276, 7.886, 8.383], [8.275, 9.634, 7.74], [0.673, 5.413, 7.502], [8.179, 4.877, 10.59], [6.567, 9.819, 5.595], [0.983, 6.171, 9.91], [0.636, 1.065, 12.19], [7.968, 6.648, 6.609], [8.888, 4.312, 17.16], [10.433, 0.871, 7.805], [6.603, 4.826, 8.601], [5.347, 8.031, 10.776], [10.237, 1.318, 6.25], [10.492, 6.132, 13.264], [6.195, 1.852, 12.286], [7.736, 1.624, 11.875], [2.148, 5.528, 10.826], [8.426, 7.992, 5.753], [3.745, 2.455, 11.387], [5.074, 3.011, 12.147], [3.906, 7.888, 8.159], [2.866, 6.865, 11.392], [9.047, 0.356, 5.626], [1.273, 0.52, 8.636], [5.052, 3.951, 6.78], [8.095, 9.594, 6.127], [8.754, 8.41, 8.692], [5.692, 4.193, 11.208], [3.138, 8.126, 12.384], [3.165, 2.796, 9.886], [2.573, 0.771, 6.096], [4.541, 2.48, 7.23], [5.128, 10.182, 6.26], [2.518, 9.554, 11.931], [10.348, 2.453, 12.523], [7.871, 9.102, 11.458], [0.094, 8.953, 12.293], [6.613, 5.127, 10.225], [4.746, 8.201, 12.271], [0.998, 4.885, 13.52], [2.89, 4.416, 9.873], [1.868, 4.705, 12.168], [2.347, 10.496, 7.531], [6.446, 9.187, 10.704], [4.578, 6.407, 8.01], [9.045, 3.558, 10.167], [10.315, 3.333, 11.14], [6.082, 6.616, 10.525], [8.045, 2.275, 10.401], [7.896, 7.128, 8.178], [5.435, 1.147, 6.942], [3.135, 2.264, 6.434], [9.962, 4.317, 7.222], [8.155, 0.089, 11.949], [4.354, 2.448, 8.837], [2.32, 7.533, 7.92], [6.473, 6.124, 6.252], [8.878, 5.3, 6.499], [1.109, 0.936, 5.415], [4.231, 8.389, 9.651], [0.96, 6.769, 8.396], [9.624, 3.639, 8.669], [4.681, 8.892, 7.146], [5.628, 5.337, 7.403], [1.914, 1.888, 9.365], [3.78, 10.468, 5.336], [9.902, 8.49, 15.077], [0.42, 3.377, 13.719], [0.932, 10.109, 9.937], [5.776, 5.636, 22.653], [7.03, 2.134, 24.234], [8.676, 3.946, 19.341], [6.071, 2.095, 20.5], [8.499, 5.638, 22.84], [5.776, 2.135, 22.652], [5.738, 0.386, 24.609], [3.19, 7.377, 19.237], [5.737, 7.391, 24.609], [9.961, 0.397, 20.912], [1.97, 0.208, 20.457], [9.834, 5.674, 19.248], [0.484, 3.887, 24.601], [9.615, 7.387, 23.128], [1.921, 7.4, 20.849], [9.862, 7.443, 21.01], [7.173, 3.87, 20.772], [0.012, 8.501, 16.987], [8.777, 0.581, 19.003], [7.033, 9.133, 24.234], [4.68, 0.452, 20.997], [3.251, 2.137, 22.849], [5.779, 9.132, 22.651], [9.613, 3.887, 23.126], [0.484, 0.386, 24.602], [4.288, 9.238, 19.134], [8.5, 9.136, 22.841], [7.178, 0.246, 20.293], [1.488, 8.527, 18.67], [4.363, 7.389, 23.139], [7.788, 0.365, 17.288], [8.18, 7.385, 24.658], [2.925, 3.887, 24.661], [4.574, 7.406, 20.952], [5.737, 3.889, 24.61], [4.633, 3.774, 20.831], [8.178, 3.887, 24.653], [1.775, 9.136, 24.234], [9.918, 3.84, 21.012], [0.483, 7.386, 24.602], [6.316, 4.97, 16.528], [1.254, 2.714, 16.652], [5.977, 5.631, 20.515], [6.571, 7.72, 16.055], [0.856, 2.124, 20.546], [0.526, 5.631, 22.645], [7.35, 5.623, 18.95], [1.777, 5.634, 24.233], [7.032, 5.637, 24.234], [1.938, 3.956, 20.789], [4.015, 7.597, 17.071], [9.972, 2.235, 19.05], [9.614, 0.388, 23.128], [3.248, 9.139, 22.849], [2.924, 0.387, 24.664], [3.249, 5.638, 22.847], [0.523, 2.135, 22.647], [8.18, 0.385, 24.656], [4.364, 0.388, 23.14], [7.103, 7.408, 20.861], [8.519, 7.282, 19.43], [0.647, 9.087, 20.46], [5.822, 9.118, 20.543], [4.365, 3.889, 23.137], [2.093, 5.627, 18.915], [3.304, 4.043, 19.234], [0.067, 0.05, 17.071], [0.525, 9.132, 22.647], [8.496, 2.136, 22.84], [1.777, 2.136, 24.233], [2.923, 7.387, 24.662], [0.805, 5.657, 20.584], [6.117, 2.524, 15.946], [6.667, 8.441, 18.647], [9.745, 7.809, 13.43], [4.958, 4.1, 15.51], [4.745, 3.448, 13.728], [2.898, 0.34, 17.5], [8.069, 8.05, 12.664], [1.526, 1.052, 16.457], [2.764, 6.74, 15.343], [4.584, 5.701, 19.069], [8.013, 5.686, 16.507], [1.894, 0.718, 14.838], [4.953, 1.76, 18.775], [1.475, 7.347, 16.39], [7.383, 2.328, 18.79], [9.497, 9.1, 19.007], [8.781, 2.269, 12.936], [8.892, 7.188, 17.31], [3.806, 3.763, 16.755], [6.324, 1.407, 17.303], [8.434, 5.794, 14.89], [5.368, 10.252, 16.671], [1.94, 5.232, 14.788], [3.411, 0.551, 19.254], [4.493, 5.747, 15.04], [2.715, 7.816, 13.92], [5.566, 8.555, 17.155], [2.429, 2.211, 19.172]]}, "structure_after_r2SCAN": {"cell_angstrom": [10.5, 10.5, 30.0], "elements": "O O Si O O O O O O O Si O O O Si Si O O Si Si O O Si Si O O Si O Si Si O Si Si Si Si Si O Si Si O Si O Si O O O O O Si O O O O O O Si O O O O O O O Si O O Si O O O O O O Hf Hf Hf O O O Hf O O O O O Hf O O O Hf Hf Hf O O O Hf O O O O O Hf O O O O O O O Hf O O O O Hf O Hf O O Hf Hf O O O Hf O O O O O Hf O Hf Hf Hf Hf O Hf O O O Hf O Hf O O Ti Mo O O O Mo Ti O Mo O O O O O O O O Ti O O O Ti O O Mo O", "tags": "1010001011010010111101101000001110001111111110101111000010000010000101112211222121112211111212222121121221212212111112122111222222211112111222211111111111111111111111111111", "positions_angstrom": [[8.849, 8.752, 10.223], [10.096, 2.97, 6.26], [1.037, 10.066, 11.559], [10.276, 7.886, 8.383], [8.275, 9.634, 7.74], [0.673, 5.413, 7.502], [8.155, 4.828, 10.606], [6.567, 9.819, 5.595], [0.964, 6.171, 9.912], [0.604, 1.025, 12.146], [7.968, 6.648, 6.609], [8.896, 4.065, 16.88], [10.433, 0.871, 7.805], [6.603, 4.826, 8.601], [5.351, 8.013, 10.764], [10.237, 1.318, 6.25], [10.513, 6.087, 13.318], [6.175, 1.809, 12.224], [7.723, 1.585, 11.848], [2.141, 5.513, 10.794], [8.426, 7.992, 5.753], [3.699, 2.405, 11.337], [5.04, 2.948, 12.067], [3.906, 7.888, 8.159], [2.883, 6.84, 11.353], [9.047, 0.356, 5.626], [1.273, 0.52, 8.636], [5.052, 3.951, 6.78], [8.095, 9.594, 6.127], [8.754, 8.41, 8.692], [5.655, 4.158, 11.174], [3.147, 8.096, 12.347], [3.14, 2.791, 9.846], [2.573, 0.771, 6.096], [4.541, 2.48, 7.23], [5.128, 10.182, 6.26], [2.534, 9.538, 11.924], [10.324, 2.412, 12.488], [7.86, 9.085, 11.438], [0.121, 8.902, 12.225], [6.598, 5.104, 10.222], [4.753, 8.182, 12.261], [1.01, 4.817, 13.492], [2.88, 4.41, 9.837], [1.857, 4.685, 12.128], [2.347, 10.496, 7.531], [6.442, 9.174, 10.682], [4.578, 6.407, 8.01], [9.03, 3.526, 10.152], [10.301, 3.308, 11.123], [6.082, 6.595, 10.538], [8.057, 2.219, 10.374], [7.896, 7.128, 8.178], [5.435, 1.147, 6.942], [3.135, 2.264, 6.434], [9.962, 4.317, 7.222], [8.129, 0.05, 11.99], [4.354, 2.448, 8.837], [2.32, 7.533, 7.92], [6.473, 6.124, 6.252], [8.878, 5.3, 6.499], [1.109, 0.936, 5.415], [4.231, 8.384, 9.652], [0.96, 6.769, 8.396], [9.624, 3.639, 8.669], [4.681, 8.892, 7.146], [5.628, 5.337, 7.403], [1.882, 1.898, 9.343], [3.78, 10.468, 5.336], [9.808, 8.526, 14.942], [0.416, 3.319, 13.682], [0.961, 10.082, 9.918], [5.778, 5.42, 22.36], [7.033, 1.918, 23.942], [8.675, 3.726, 19.063], [6.079, 1.864, 20.207], [8.502, 5.422, 22.547], [5.779, 1.919, 22.359], [5.741, 0.169, 24.316], [3.179, 7.19, 18.992], [5.74, 7.175, 24.316], [9.954, 0.199, 20.608], [1.964, 0.005, 20.192], [9.823, 5.459, 18.963], [0.486, 3.671, 24.308], [9.618, 7.17, 22.834], [1.91, 7.202, 20.591], [9.855, 7.22, 20.728], [7.174, 3.642, 20.492], [-0.074, 8.355, 16.802], [8.812, 0.395, 18.646], [7.035, 8.917, 23.942], [4.671, 0.241, 20.713], [3.254, 1.921, 22.556], [5.782, 8.915, 22.358], [9.616, 3.67, 22.834], [0.487, 0.17, 24.309], [4.294, 9.042, 18.841], [8.503, 8.919, 22.548], [7.173, 0.014, 19.983], [1.473, 8.368, 18.43], [4.366, 7.173, 22.846], [7.747, 0.132, 16.984], [8.183, 7.168, 24.364], [2.928, 3.67, 24.368], [4.566, 7.206, 20.668], [5.74, 3.673, 24.317], [4.636, 3.55, 20.511], [8.181, 3.67, 24.36], [1.778, 8.919, 23.941], [9.917, 3.633, 20.732], [0.486, 7.17, 24.309], [6.298, 4.787, 16.352], [1.266, 2.554, 16.394], [5.966, 5.4, 20.227], [6.475, 7.557, 15.735], [0.861, 1.927, 20.265], [0.529, 5.414, 22.352], [7.339, 5.392, 18.674], [1.78, 5.418, 23.94], [7.035, 5.42, 23.941], [1.926, 3.758, 20.482], [3.938, 7.427, 16.838], [9.991, 2.064, 18.766], [9.616, 0.171, 22.836], [3.251, 8.923, 22.556], [2.927, 0.171, 24.371], [3.252, 5.422, 22.554], [0.526, 1.918, 22.354], [8.182, 0.169, 24.363], [4.367, 0.171, 22.847], [7.09, 7.188, 20.587], [8.494, 7.048, 19.167], [0.62, 8.889, 20.193], [5.833, 8.914, 20.251], [4.368, 3.673, 22.844], [2.082, 5.456, 18.628], [3.291, 3.86, 18.91], [-0.037, -0.048, 17.087], [0.528, 8.916, 22.354], [8.499, 1.919, 22.547], [1.78, 1.92, 23.94], [2.926, 7.17, 24.369], [0.8, 5.457, 20.293], [6.048, 2.373, 15.732], [6.638, 8.205, 18.347], [9.75, 7.77, 13.325], [4.888, 3.981, 15.384], [4.646, 3.344, 13.632], [2.856, 0.124, 17.221], [8.067, 7.982, 12.601], [1.42, 0.871, 16.31], [2.747, 6.64, 15.272], [4.572, 5.511, 18.798], [8.011, 5.444, 16.26], [1.572, 0.393, 14.695], [4.965, 1.5, 18.488], [1.34, 7.176, 16.195], [7.397, 2.099, 18.505], [9.434, 8.859, 18.764], [8.756, 2.249, 12.907], [8.852, 6.97, 17.032], [3.77, 3.628, 16.686], [6.288, 1.19, 17.018], [8.318, 5.519, 14.618], [5.32, 10.058, 16.362], [2.003, 5.077, 14.737], [3.394, 0.336, 18.983], [4.492, 5.631, 14.926], [2.711, 7.746, 13.869], [5.524, 8.378, 16.878], [2.439, 1.999, 18.905]]}, "run_times": ["melt and quench of 2 cells with the learned potential PET-MAD, 64 runs (172 atoms): 2,129 to 6,232 s each on 4 vCPUs (AMD EPYC, Intel Xeon).", "r²SCAN relaxation, 128 runs (172 atoms): 163 to 1,168 s each on 16 vCPUs (AMD EPYC, Intel Xeon).", "HSE06 single point, 4 runs (172 atoms): 788 to 1,011 s each on 16 vCPUs (AMD EPYC)."]}